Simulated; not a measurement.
{"formula": "KCd(NO2)3", "space_group": "R3", "property": "Pockels effect", "method": {"name": "r²SCAN perturbation theory for χ⁽²⁾, the Raman tensors, the Born charges and the vibrations at Γ, in a clamped cell at 0 K and at low optical frequency", "program": "The DFT code, with our own scripts for combining those by Veithen, Gonze and Ghosez's formula", "known_error": "In our tests on ten bulk crystals with gaps over 1.5 eV in r²SCAN, a main entry was typically 16% from the measured one and 0.6 to 1.3 times it, but three or four times off against films of AlN and GaN, and other entries were rougher."}, "notes": ["r is in Voigt's notation, with x along a and z along c. Symmetry gives the entries that aren't listed, and all change sign in the inverted crystal.", "Each largest value is over all polarisations of the light and directions of the field. The field's sense, which isn't given, is the one that makes r positive, and its parts' signs follow that.", "A field E changes the refractive index n by −n³rE/2.", "The remaining notes are on the crystal's structure and ground state.", "The gap in r²SCAN is typically 20 to 30% too narrow, by our tests."], "caution": "The crystal's structure or ground state is in some doubt; see the notes after the results.", "values": {"largest_r_pm_per_V": 3.37, "largest_n3r_pm_per_V": 15.1, "largest_n3r_over_the_permittivity_along_the_field_pm_per_V": 2.08, "of_the_largest_r": {"light_polarised": "at θ = 48° from z and φ = 24° from x", "field": "at θ = 44° from z and φ = 68° from x", "electrons_part_pm_per_V": 2.73, "ions_part_pm_per_V": 0.64, "clamped_permittivity_along_the_field": 7.3, "vibrations_that_give_most": [{"frequency_cm-1": 69, "part_pm_per_V": 0.75, "kinetic_energy": "73% on K, 13% on O and 11% on Cd"}, {"frequency_cm-1": 79, "part_pm_per_V": -0.47, "kinetic_energy": "78% on K and 12% on Cd"}, {"frequency_cm-1": 131, "part_pm_per_V": 0.4, "kinetic_energy": "55% on O, 24% on N and 22% on Cd"}]}, "r_pm_per_V": {"r33": 2.58, "r13": 2.33, "r51": 1.4, "r41": -1.37, "r22": -0.62, "r11": -0.3}, "electrons_parts_pm_per_V": {"r33": 4.15, "r13": 1.6, "r51": 1.6, "r41": 0.0, "r22": 0.15, "r11": -0.12}, "ions_parts_pm_per_V": {"r33": -1.57, "r13": 0.73, "r51": -0.21, "r41": -1.37, "r22": -0.77, "r11": -0.18}, "refractive_indices_for_light_polarised": {"across c": 1.648, "along c": 1.647}}, "structure": {"cell": {"a": 7.589, "c": 9.032}, "sites": [["K", "3a", 0, 0, 0], ["Cd", "3a", 0, 0, 0.4726], ["N", "9b", 0.1676, 0.3882, 0.317], ["O", "9b", -0.0004, 0.2331, 0.289], ["O", "9b", 0.1146, 0.7385, 0.4253]], "relaxed_in": "r²SCAN", "starting_structure": "a measured one from the Crystallography Open Database"}, "ground_state": {"method": "r²SCAN", "program": "dft", "energy_above_hull_meV_per_atom": 112, "magnetic_order": "none"}, "notes_on_the_results": {"notes": ["The electrons' response keeps r²SCAN's own gap, which is about 2.7 eV on its k-mesh, though a mesh can miss the band edges. The cell is clamped, as above its acoustic resonances, so the part that a piezoelectric strain adds is left out.", "The product n³r is largest for about the same light and field as r.", "The ratio of n³r to the clamped permittivity along the field is largest for about the same light and field as r.", "The remaining notes are on the crystal's structure and ground state.", "Learned potentials relaxed some other structures of this formula and put them higher, and DFT didn't calculate them, so one may still be lower."]}, "run_times": {"this_property": ["r²SCAN DFPT Raman tensors and χ⁽²⁾ with their ground state (11 atoms, 5×5×5 k-mesh, further k-points of its own for the field's response): 49 s on 16 vCPUs (Intel Xeon).", "r²SCAN DFPT Γ-point phonons, permittivity and Born charges with their ground state (11 atoms, 108 k-points, further k-points of its own for the field's response): 30 s on 16 vCPUs (Intel Xeon).", "Together these used 21 vCPU-minutes."]}}